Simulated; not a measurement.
{"formula": "InNbO4", "space_group": "P2/c", "property": "relaxed structure and ground state", "method": {"name": "LAK", "program": "VASP 6.6.1", "in_general": "The crystal is relaxed with density functional theory in VASP, a plane-wave PAW code, using LAK, a meta-GGA functional, with spin. DFT starts from a learned potential's guess (PET-MAD or PET-OMat) where that lies near the starting structure, and from the starting structure too where the guess goes far. A few collinear magnetic orders are tried wherever a moment survives, and the relaxation keeps the starting symmetry unless such an order lowers it. All this is at 0 K, for perfectly ordered crystals, without zero-point energy, spin–orbit coupling, a Hubbard U or long-range dispersion forces. VASP gives the energies, forces and stresses, and our own optimiser moves the atoms and the cell, with the stress corrected for the finite cutoff."}, "values": {"volume_Å3_per_atom": 12.37, "density_g_per_cm3": 6.08, "formation_energy_eV_per_atom": -2.609, "band_gap_eV": 3.79, "least_direct_gap_eV": 3.85, "magnetic_order": "none"}, "structure": {"cell": {"a": 4.901, "b": 5.844, "c": 5.185, "beta": 90.96}, "sites": [["In", "2e", 0, 0.1852, 0.25], ["Nb", "2f", 0.5, 0.6828, 0.25], ["O", "4g", 0.2409, 0.1176, 0.5981], ["O", "4g", 0.2855, 0.3977, 0.0588]], "relaxed_in": "LAK", "starting_structure": "a measured one from the Crystallography Open Database", "before_relaxation": {"space_group": "P2/c", "cell": {"a": 4.835, "b": 5.771, "c": 5.144, "beta": 91.13}, "sites": [["In", "2e", 0, 0.1825, 0.25], ["Nb", "2f", 0.5, 0.6779, 0.25], ["O", "4g", 0.24, 0.118, 0.599], ["O", "4g", 0.283, 0.398, 0.062]]}}, "measured": ["Measured at an unlisted temperature: a = 4.835 Å, b = 5.771 Å, c = 5.144 Å and β = 91.13° (Brixner and Chen, Materials Research Bulletin 15, 607, 1980; COD 1524100). The relaxed volume is 3.5% larger. In the measured cell, the relaxed fractional coordinates put every atom within 0.03 Å of its measured place."], "notes_on_the_results": {"notes": ["Relaxed InNbO₄: space group P2/c, 12 atoms in the primitive cell, 12.37 Å³ per atom, 6.08 g/cm³", "Neighbours: In has 6 O (2 at 2.13, 2 at 2.18 and 2 at 2.28 Å) [InO₆ octahedron, angles 78 to 109°]. Nb has 6 O (2 at 1.89, 2 at 1.99 and 2 at 2.20 Å) [NbO₆ octahedron, uneven bonds, angles 73 to 104°]. O1 has 1 Nb at 1.89 Å and 2 In at 2.18 and 2.28 Å. O2 has 2 Nb at 1.99 and 2.20 Å and 1 In at 2.13 Å. The shortest Nb–Nb distance is 3.36 Å, In–In 3.38 Å and In–Nb 3.62 Å.", "Formation energy: −2.609 eV per atom, from tetragonal In (space group I4/mmm), bcc Nb (space group Im-3m) and O₂ molecules.", "Magnetism: no moments survive from a start with parallel spins.", "Band gap (LAK): 3.79 eV, indirect, from a point near k = (0.31, 0, −0.25) to the zone-boundary point k = (0, 0.5, 0). The least direct gap is 3.85 eV, at the zone-boundary point k = (0, 0.5, 0). Here k is in the reciprocal axes of the conventional cell."]}, "run_times": {"this_calculation": ["VASP, LAK single point, 2 runs (12 atoms): 3.0 min (36 k-points, spin-polarised, light settings) and 5.3 min (150 k-points) on 4 vCPUs (AMD EPYC).", "The learned potential PET-OMat, finite-difference Hessian to precondition DFT's relaxation (12 atoms): 7 s on 4 vCPUs (Intel Xeon).", "VASP, LAK relaxation (12 atoms, 36 k-points, 4 steps): 4.6 min on 16 vCPUs (AMD EPYC).", "VASP, LAK single point with band energies (12 atoms, 72 k-points, bands at 216 k-points): 7.0 min on 16 vCPUs (AMD EPYC).", "Together these used 3.7 vCPU-hours."]}}